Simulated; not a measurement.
{"formula": "CaNi2Sb", "space_group": "R-3m", "property": "Bader charges", "method": {"name": "r²SCAN, with Bader's analysis of the density", "program": "our DFT code", "known_error": "In our tests on over 100 crystals, our DFT code's and VASP's mean charges of an element differed by 0.01 e in the median, and by about 0.3 e at most, in perchlorates, where our DFT code's match a calculation with all the electrons."}, "notes": ["A Bader charge is not an oxidation state: in a salt it's usually smaller, and in an alloy it also counts how the atoms share the space.", "Our own script averages the atoms' charges, and gives any maximum of the density on a bond between two like atoms of a non-metal or metalloid to those atoms.", "Electrons between the atoms, as in an electride, count as an atom's unless the density has a maximum there.", "The values leave out spin–orbit coupling."], "values": {"mean_charges_e": {"Ca": 1.41, "Ni": -0.47, "Sb": -0.46}, "mean_basin_volumes_Å3": {"Ca": 14.8, "Ni": 17.5, "Sb": 28.0}}, "structure": {"cell": {"a": 4.288, "c": 14.661}, "sites": [["Ca", "3a", 0, 0, 0], ["Ni", "6c", 0, 0, 0.1915], ["Sb", "3b", 0, 0, 0.5]], "relaxed_in": "r²SCAN", "starting_structure": "a calculated one from the Alexandria database"}, "ground_state": {"method": "r²SCAN", "program": "our DFT code", "energy_above_hull_meV_per_atom": 137, "magnetic_order": "none"}, "run_times": {"this_property": ["Our DFT code, r²SCAN single point with Bader charges (4 atoms, 3,125 k-points): 35 s on 4 vCPUs (Intel Xeon)."]}}